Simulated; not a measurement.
{"formula": "Zn3Ta2O8", "space_group": "C2/c", "property": "surface energy and band edges", "of": {"face": "(0 0 1)", "termination": "half a plane of Zn, with 2 O at 0.90 Å beneath it as cut"}, "method": {"name": "r²SCAN on a slab, with HSE06 for the band edges that are marked so", "program": "dft", "known_error": "In our tests on ten faces, ionisation energies were on average 0.4 eV off in HSE06 and 0.8 in r²SCAN, and up to 1.1 and 1.7 too low (MgO), and seven faces' affinities 0.3 and 0.4 eV off on average, and up to 0.9 and 1.2; the surface energy is untested."}, "notes": ["The band edges are the crystal's own, and leave out the face's states in the gap.", "The cut leaves half of one plane on each side, and a face that ends in a whole plane can have very different values.", "The slab is bare and stoichiometric. A learned potential (PET-OMat) chose its cut and starting positions, from which r²SCAN relaxed it, with its middle held. A reconstruction may have been missed.", "The values leave out spin–orbit coupling.", "The remaining notes are on the crystal's structure and ground state.", "In a wide-gap oxide of Ti, V, Nb, Ta, Mo or W, the gap in r²SCAN is typically 0 to 15% below the measured edge of absorption, by our tests."], "caution": "Some of these results are doubtful; see the notes after them.", "structure": {"cell": {"a": 8.865, "b": 8.411, "c": 9.504, "beta": 116.09}, "sites": [["Zn", "4e", 0, 0.2378, 0.25], ["Zn", "8f", 0.1579, 0.4778, 0.9954], ["Ta", "8f", 0.0813, 0.1424, 0.6272], ["O", "8f", 0.0401, 0.1014, 0.1045], ["O", "8f", 0.0547, 0.3639, 0.5905], ["O", "8f", 0.15, 0.1345, 0.8552], ["O", "8f", 0.1968, 0.3767, 0.3548]], "relaxed_in": "r²SCAN", "starting_structure": "a calculated one from the Materials Project", "slab": {"atoms": 156, "thickness_A": 25.6, "surface_cell": {"a": 8.41, "b": 8.86, "gamma": 90.0}}}, "values": {"surface_energy_J_per_m2": 1.02, "ionisation_energy_eV": 7.11, "electron_affinity_eV": 2.85, "ionisation_energy_hse06_eV": 7.89, "electron_affinity_hse06_eV": 2.42, "gap_at_face_eV": 4.15, "filled_surface_states_above_valence_top_eV": 0.11, "tensile_surface_stress_averaged_over_directions_N_per_m": 0.7, "outer_atoms_move_out_from_slab_middle_A": {"Zn": -0.57}}, "ground_state": {"method": "r²SCAN", "program": "dft", "energy_above_hull_meV_per_atom": 0, "magnetic_order": "none"}, "notes_on_the_results": {"notes": ["Relaxing forms new Zn–O bonds of 1.96 Å in place of severed ones.", "It moves Zn atoms by up to 1.1 Å, so the values are of a face that has rearranged, and may no longer end as it was cut.", "The cut breaks 5.4 Ta–O (1.98 Å) and 5.4 Zn–O (1.95 to 1.97 Å) bonds per nm², for the two new faces together.", "Another cut of this face gives 1.02 J/m²."]}, "run_times": {"this_property": ["The learned potential PET-OMat, first guess at the structure, which DFT may not use (26 atoms): 8 s on 4 vCPUs (Intel Xeon).", "The learned potential PET-OMat, screening and relaxations of candidate slabs, 4 runs: from 3.1 min (at most 128 atoms, 1 face) to 13 min (at most 128 atoms, 15 faces) on 16 vCPUs, summing to 24 min.", "r²SCAN relaxation in a fixed cell, 8 runs (cell with vacuum): from 91 s (52 atoms, 6 k-points, 5 steps) to 11 min (156 atoms, 4 k-points, 4 steps) on 16 vCPUs, summing to 34 min.", "r²SCAN single point, 12 runs: from 12 s (52 atoms, 4 k-points, cell with vacuum) to 7.3 min (156 atoms, 9 k-points, cell with vacuum) on 16 vCPUs, summing to 18 min.", "r²SCAN single point, 4 runs: from 12 s (26 atoms, 48 k-points) to 49 s (52 atoms, 4 k-points, cell with vacuum) on 4 vCPUs (AMD EPYC), summing to 1.7 min.", "r²SCAN single point with band energies, 4 runs (cell with vacuum): from 2.1 min (78 atoms, 12 k-points, bands at 17 k-points) to 19 min (156 atoms, 9 k-points, bands at 16 k-points) on 16 vCPUs (AMD EPYC), summing to 25 min.", "r²SCAN single point with band energies, 2 runs (26 atoms, bands at 1 k-point): 10 s (18 k-points) and 13 s (30 k-points) on 4 vCPUs (AMD EPYC).", "HSE06 single point with band energies (26 atoms, 18 k-points, bands at 2 k-points): 1.7 min on 16 vCPUs (AMD EPYC).", "HSE06 single point, 3 runs (52 atoms, 4 k-points, cell with vacuum): 11 to 16 min each on 16 vCPUs (AMD EPYC), summing to 40 min.", "HSE06 single point (104 atoms, 4 k-points, cell with vacuum): 2.5 h on 32 vCPUs (AMD EPYC).", "Together these used 118 vCPU-hours.", "These runs were for 4 cuts of its faces together."]}}